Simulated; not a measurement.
{"formula": "TlNiPuS3", "space_group": "Cmcm", "property": "relaxed structure and formation energy", "method": {"name": "r²SCAN", "program": "dft", "known_error": "On compounds of Pa to Cm in our tests, with or without rVV10, it missed over 50 measured formation enthalpies by 0.07 to 0.08 eV per atom and 147 volumes by 2.2% on average."}, "notes": ["A learned potential took the relaxation's first steps, and DFT finished it. No distortion of lower symmetry was looked for, except any that an order of spins or orbitals brings, so the crystal may be unstable against one.", "The values with spin–orbit coupling rest on a further run, with no atom moved and the spins started along c. All the others leave it out. With Pa to Cm we haven't tested the coupling's effect on the formation energy against measurement, and it can differ much between functionals and between programs.", "The hull is built from a list of measured and predicted phases of these elements, in the same method. Most of those were relaxed by a learned potential and then loosely by DFT, which in a few left the potential's cell as it was.", "In our tests the cohesive energies of 22 transition metals missed by 0.4 eV per atom on average, and a compound carries its elements' errors in proportion.", "In our tests the cohesive energies of Th to Cm missed by up to 1 eV per atom.", "Without spin–orbit coupling, which lowers free atoms of Tl, Pb, Bi and Po, the cohesive energy is too high.", "The density takes Pu's mass number as 244.", "A label such as S1 counts that element's sites, in the structure's order.", "Our list of phases has no other structure of this formula, so none was compared.", "A partly filled 5f shell has several states in r²SCAN, and a calculation can end in one that is up to 0.1 eV per atom above the lowest, with another gap and another ranking of the magnetic orders.", "The moments on plutonium are the spins alone, without the orbital moment, which opposes the spin and is usually as large or larger. The real moments on plutonium, and their order, may be quite different, or they may vanish. With five 5f electrons plutonium's real moment is about 1 μB at most, and with six it is zero, so a larger spin here doesn't mean a larger real moment.", "Plutonium has no stable isotope, so this crystal is radioactive.", "Its two gaps alone don't show whether spin–orbit coupling has inverted the bands.", "Without a U, r²SCAN can turn an insulating sulfide or selenide with moments into a metal, as r²SCAN did GaV₄S₈ in our tests, though most such metals had no gap in HSE06 either.", "r²SCAN can give a metal moments that are too large, or that the real one lacks, and can choose the wrong order."], "caution": "Some of these results are doubtful; see the notes after them.", "structure": {"cell": {"a": 3.942, "b": 13.886, "c": 10.379}, "sites": [["Tl", "4c", 0, 0.2546, 0.25], ["Ni", "4c", 0, 0.537, 0.25], ["Pu", "4a", 0, 0, 0], ["S", "4c", 0, 0.9491, 0.25], ["S", "8f", 0, 0.3759, 0.5664]], "relaxed_in": "r²SCAN", "before_relaxation": {"source": "a calculated one from the Alexandria database", "space_group": "Cmcm", "cell": {"a": 3.901, "b": 14.169, "c": 10.256}, "sites": [["Tl", "4c", 0, 0.2518, 0.25], ["Ni", "4c", 0, 0.532, 0.25], ["Pu", "4a", 0, 0, 0], ["S", "4c", 0, 0.9462, 0.25], ["S", "8f", 0, 0.3799, 0.5665]]}}, "values": {"formation_energy_eV_per_atom": -1.175, "energy_above_hull_meV_per_atom": 19, "cohesive_energy_eV_per_atom": 4.31, "band_gap_eV": 0.0, "states_at_fermi_level_per_eV_per_atom": 0.27, "unenhanced_sommerfeld_coefficient_mJ_per_K2_per_mol_of_atoms": 0.64, "density_g_per_cm3": 7.05, "volume_Å3_per_atom": 23.67, "magnetic_order": "ferrimagnetic", "kind_of_order_is_decided_in_this_method": true, "net_moment_μB_per_formula_unit": 3.0, "formation_energy_with_spin_orbit_eV_per_atom": -1.147, "band_gap_with_spin_orbit_eV": 0.09, "dimensions_of_bonding": 3, "is_polar": false, "nearest_neighbours_Å": {"Ni–S": 2.26, "Pu–S": 2.69, "Tl–S": 3.29}, "neighbours": {"Tl": "8 S (4 at 3.29, 2 at 3.34 and 2 at 3.69 Å) and 2 Ni at 3.61 Å [1 more S at 4.24 Å]", "Ni": "4 S (2 at 2.26 and 2 at 2.32 Å) [NiS₄ tetrahedron, angles 106 to 116°]", "Pu": "6 S (2 at 2.69 and 4 at 2.71 Å) [PuS₆ octahedron, angles 86 to 94°]", "S1": "2 Ni at 2.32 Å (116° apart), 2 Pu at 2.69 Å and 2 Tl at 3.34 Å", "S2": "1 Ni at 2.26 Å, 2 Pu at 2.71 Å and 3 Tl (2 at 3.29 and 1 at 3.69 Å)"}, "shortest_distances_of_other_pairs_Å": {"Ni–Pu": 3.3, "Tl–Tl": 3.94, "Ni–Ni": 3.94, "Pu–Pu": 3.94}, "lowest_mixture_of_other_formulas": [{"formula": "TlPuS2", "space_group": "R-3m", "share_of_atoms": 0.667, "formation_energy_eV_per_atom": -1.547, "structure_is_from": "Alexandria"}, {"formula": "NiS", "space_group": "P6_3/mmc", "share_of_atoms": 0.333, "formation_energy_eV_per_atom": -0.486}], "energy_above_that_mixture_meV_per_atom": 19}, "notes_on_the_results": {"notes": ["The states at the Fermi level are averaged over about 0.1 eV. Its bands overlap so little that this average may be what gives it most of them, so they and the Sommerfeld coefficient are only rough.", "Through its 8 S, Tl shares faces with 2 Tl, edges with 4 Tl, 3 Ni and 6 Pu, and corners with 4 Ni and 4 Pu. Through its 4 S, Ni shares edges with 3 Tl and 4 Pu, and corners with 4 Tl and 2 Ni (Ni–S–Ni 116°). Through its 6 S, Pu shares edges with 6 Tl, 4 Ni and 2 Pu, and corners with 4 Tl and 2 Pu (Pu–S–Pu 150°).", "The formation energy is relative to hcp Tl, ferromagnetic fcc Ni, distorted δ-Pu (not its usual form, antiferromagnetic in r²SCAN, unlike the real metal) and orthorhombic S₈.", "Any gap is under 0.05 eV, as the valence and conduction bands touch or nearly do. r²SCAN puts the filled 5f levels of plutonium too high and the empty ones too low, which can close a gap, and then makes its magnetic order unreliable."]}, "run_times": {"relaxation_and_ground_state": ["The learned potential PET-OMat, first guess at the structure, which DFT may not use (12 atoms): 10 s on 4 vCPUs (AMD EPYC).", "r²SCAN single point, 4 runs (12 atoms, spin-polarised): from 67 s to 8.3 min (both of those: 120 k-points, light settings) on 4 vCPUs (Intel Xeon), summing to 16 min.", "r²SCAN single point, 11 runs (spin-polarised, light settings): from 33 s (12 atoms, 120 k-points) to 4.7 min (24 atoms, 60 k-points) on 16 vCPUs, summing to 20 min.", "r²SCAN relaxation, 2 runs (12 atoms, spin-polarised): 3.0 min (320 k-points, 2 steps) and 7.1 min (144 k-points, 15 steps) on 16 vCPUs.", "r²SCAN single point with band energies, 3 runs (12 atoms, 320 k-points, spin-polarised): from 86 s (bands at 15 k-points) to 4.0 min (bands at 160 k-points) on 16 vCPUs (Intel Xeon), summing to 7.9 min.", "r²SCAN single point with density of states (12 atoms, 96 k-points, 768-point k-mesh for the density of states, spin-polarised): 56 s on 16 vCPUs (Intel Xeon).", "r²SCAN+SOC single point with density of states (12 atoms, 96 k-points, 768-point k-mesh for the density of states): 7.8 min on 16 vCPUs (Intel Xeon).", "r²SCAN+SOC single point with band energies, 2 runs (12 atoms, 96 k-points): 7.8 min (bands at 19 k-points) and 14 min (with a search for the band edges over many further k-points) on 16 vCPUs.", "Together these used 19 vCPU-hours."]}}